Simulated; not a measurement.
{"conductor": "Mo (bcc)", "grain_boundary": "asymmetric 48.9° boundary (1 -4 0)/(-10 -2 7) (Σ51)", "guest": "O", "series": ["One O atom in each repeat of the asymmetric 48.9° boundary (1 -4 0)/(-10 -2 7) (Σ51) of Mo (bcc)"], "method_of_the_energies": "Plane-wave PAW DFT in our DFT code, at 0 K, without vibrations or spin–orbit coupling. The periodic cell has 257 atoms, and two boundaries about 17 Å apart, which an inversion makes alike. r²SCAN relaxed its atoms (to 0.015 eV/Å, on a coarser mesh, and without the program's test for saddles) and its third vector. The energies are single points on a mesh of 16 k-points in the whole zone, in a single layer along the normal, with a Gaussian smearing of 0.15 eV extrapolated to none, and with the search for lower electronic states on. Those in PBEsol and RPBE are on r²SCAN's structures, scaled evenly to each method's own bulk volume. The plane waves fade out smoothly around 540 eV in r²SCAN, 510 eV in PBEsol and 510 eV in RPBE. The segregation energy is the cost of moving the guest to the boundary from the perfect crystal, so a negative one favours the boundary. In the perfect crystal the guest has the lowest of 3 forms that r²SCAN relaxed, in holes that a learned potential proposed or in an atom's place. That cell is fixed, and has 144 sites and 64 k-points. Any of the host's atoms that are gained or lost count at the bulk's energy. The clean boundary has the same cutoffs and k-points.", "method_of_the_resistance": "Landauer transmission at zero bias between two semi-infinite perfect crystals, from plane-wave PAW DFT in our DFT code, in r²SCAN, PBEsol and LAK (the meta-GGA of Lebeda, Aschebrock and Kümmel), all on one structure. The junction's potential comes from a slab of 364 atoms, with about 15 Å or more of each crystal, k-points that span 38 Å or more, a Gaussian smearing of 0.1 eV and no search for lower electronic states. Each crystal's potential comes from a bulk run of its own. The plane waves fade out smoothly around 540 eV in r²SCAN, 510 eV in PBEsol and 570 eV in LAK. The conductance per area, G, is averaged over the electrons' energies at 300 K, with the atoms at rest, and is summed over 42 inequivalent k-points in r²SCAN, on a fixed mesh of 10×8. With G₁ and G₂ the perfect crystals' ballistic conductances, the specific resistance is 1/G − (1/G₁ + 1/G₂)/2, a formula that takes the arriving electrons' directions to be randomised. 1 fΩ m² is 10⁻¹⁵ Ω m². The junction is one boundary of the periodic cell, cut midway to the next on each side, and not relaxed again. The program's second, refined self-consistent run was left out.", "structure_found_by": "The clean boundary is the lowest that r²SCAN relaxed after a search on learned potentials. The learned potential PET-MAD relaxed one O atom in each of 209 of the boundary's holes, which gave 121 unlike sites that lie within 4 Å of its plane and beside a disturbed atom. This series takes that potential's three lowest, and others spread evenly over its ranks. This one was number 2 from the lowest, and r²SCAN relaxed it, with no annealing. The guests repeat with the cell.", "tests": "For three lone O and C atoms at such boundaries in Ru and Cu, finer meshes at the boundary changed the segregation energy by at most 0.025 eV (2.5%). A finer sum over k-points, with 15 Å of each crystal in place of 11, changed the added resistance by at most 3% of itself. Thicker grains weren't tested with a guest. Without one, grains about 1.7 times as thick changed the resistance by 7% in MoSi2, by 4% in Cu and by under 2% in seven other conductors. On 15 ordered grain boundaries in 11 conductors, 25 Å of each crystal in the slab changed the resistance by at most 0.5%. As a second code, SIESTA with TBtrans repeated 21 of our smaller general boundaries and faults in PBEsol, on the same structures and by the same formula. Of those, 9 had guests, and all were drawn at random. Our DFT code's whole resistance differed from SIESTA's by a median 0.9%, and by at most 19%.", "lab_check": "We found no usable measurement of what a known amount of an impurity adds to a boundary's resistance. On elemental metals' clean boundaries this method missed its lab check, as in earlier studies, since real polycrystals resisted up to several times as much. These energies haven't been compared with measurements.", "geometry": {"chosen": "At random, from the boundaries with unlike planes on the two sides that fit a small periodic cell, are turned by over 15° and lie over 10° from a symmetric one, leaving out those near Σ3 to Σ11. It stands for a general boundary, but isn't a draw from a real film's.", "lower grain": {"plane": "(1 -4 0)", "along_x": "[0 0 -1]"}, "upper grain": {"plane": "(-10 -2 7)", "along_x": "[-1 -2 -2]"}, "disorientation_deg": 48.9, "that_smallest_equivalent_rotation's_axis_from_the_boundary's_normal_deg": 46, "sigma": 51, "largest_strain_of_either_grain_in_the_plane_percent": 0.0, "r²SCAN_lattice_constants_A": [3.151, 3.151, 3.151]}, "guests_per_nm2": 0.81, "segregation_energy_eV": {"r²SCAN": -2.71, "PBEsol": -2.7, "RPBE": -2.56}, "resistance": {"r²SCAN": {"specific_resistance_fOhm_m2": 1.05, "conductance_per_fOhm_m2": 0.5322, "perfect_crystal's_ballistic_conductance_per_fOhm_m2": {"lower grain": 1.24, "upper grain": 1.18}, "percent_of_channels_reflected": {"lower grain": 57.2, "upper grain": 55.0}, "percent_that_must_reflect_for_want_of_a_channel_at_the_same_wavevector_of_this_cell": {"lower grain": 9.0, "upper grain": 4.0}, "change_in_the_resistance_on_every_other_k_point_percent": 0.7}, "PBEsol": {"specific_resistance_fOhm_m2": 1.01, "conductance_per_fOhm_m2": 0.5523, "perfect_crystal's_ballistic_conductance_per_fOhm_m2": {"lower grain": 1.28, "upper grain": 1.22}, "percent_of_channels_reflected": {"lower grain": 57.0, "upper grain": 54.8}, "percent_that_must_reflect_for_want_of_a_channel_at_the_same_wavevector_of_this_cell": {"lower grain": 9.0, "upper grain": 4.0}, "change_in_the_resistance_on_every_other_k_point_percent": 1.3}, "LAK": {"specific_resistance_fOhm_m2": 1.11, "conductance_per_fOhm_m2": 0.5094, "perfect_crystal's_ballistic_conductance_per_fOhm_m2": {"lower grain": 1.2, "upper grain": 1.14}, "percent_of_channels_reflected": {"lower grain": 57.4, "upper grain": 55.4}, "percent_that_must_reflect_for_want_of_a_channel_at_the_same_wavevector_of_this_cell": {"lower grain": 9.0, "upper grain": 4.0}, "change_in_the_resistance_on_every_other_k_point_percent": 0.6}}, "its_range_across_methods_as_percent_of_their_mean": 8.9, "resistivity_that_one_such_boundary_across_a_line_every_10_nm_would_add_uOhm_cm": {"r²SCAN": 10.5, "PBEsol": 10.1, "LAK": 11.1}, "the_clean_boundary": {"r²SCAN_energy_J_m2": 2.24, "specific_resistance_fOhm_m2": {"r²SCAN": 1.02, "PBEsol": 0.982, "LAK": 1.07}}, "added_resistance": {"fOhm_m2": {"r²SCAN": 0.036, "PBEsol": 0.031, "LAK": 0.041}, "as_percent_of_the_clean": {"r²SCAN": 3.5, "PBEsol": 3.1, "LAK": 3.9}, "agreement": "Every method has the resistance rise.", "fOhm_m2_on_every_other_k_point": {"r²SCAN": 0.036, "PBEsol": 0.032, "LAK": 0.041}}, "the_boundary": {"about": "In r²SCAN, against the perfect crystal with as many atoms. An atom is disturbed if its dozen or so nearest neighbours lie, as a root mean square, over 0.27 Å from their places on either side. Those counts, the distances and the holes are of the host's atoms alone. A guest's neighbours reach to 1.25 times its shortest bond to another element, allowing for the atoms' sizes.", "guests": [{"height_over_the_boundary's_plane_A": -0.2, "neighbours_A": [["Mo", 2.06], ["Mo", 2.1], ["Mo", 2.11], ["Mo", 2.14], ["Mo", 2.18]], "Voronoi_volume_A3": 12.1, "Bader_charge_e": -1.23}], "the_guest_in_the_bulk": {"sort": "an added atom", "neighbours_A": [["Mo", 1.94], ["Mo", 1.94], ["Mo", 2.12], ["Mo", 2.2], ["Mo", 2.28], ["Mo", 2.42]], "Voronoi_volume_A3": 9.8, "Bader_charge_e": -1.28}, "farthest_that_a_host_atom_moved_A": 0.28, "with_the_guests": {"repeat's_area_A2": 122.8, "excess_volume_A3_per_A2": 0.29, "disturbed_atoms_per_nm2": 34.2, "thickness_of_their_layer_A": 6.3, "change_in_pairs_within_3.8_A_per_nm2": {"Mo–Mo": -13.0}, "shortest_distances_A": {"Mo–Mo": {"here": 2.45, "in_the_bulk": 2.73}}, "roomiest_hole's_distance_to_its_atoms_A": {"here": 2.25, "in_the_bulk": 1.76}}, "clean": {"repeat's_area_A2": 122.8, "excess_volume_A3_per_A2": 0.25, "disturbed_atoms_per_nm2": 34.2, "thickness_of_their_layer_A": 6.2, "change_in_pairs_within_3.8_A_per_nm2": {"Mo–Mo": -9.0}, "shortest_distances_A": {"Mo–Mo": {"here": 2.43, "in_the_bulk": 2.73}}, "roomiest_hole's_distance_to_its_atoms_A": {"here": 2.2, "in_the_bulk": 1.76}}}, "structure": {"repeat_in_the_plane_A": [[9.4523, 0.0, 0.0], [0.0, 12.991, 0.0]], "lower_crystal": {"fills_the_heights_below_A": 0.0, "vectors_A": [[-3.1508, 0.0, 0.0], [0.0, -12.991, 0.0], [1.5754, -4.9671, 0.3821]], "atoms_A": [["Mo", 5.514, 8.979, -0.191]]}, "atoms_between_A": [["Mo", 3.939, 4.014, 0.189], ["Mo", 7.09, 4.016, 0.196], ["Mo", 0.786, 4.012, 0.197], ["Mo", 2.362, 12.036, 0.564], ["Mo", 8.665, 12.036, 0.569], ["Mo", 5.514, 12.033, 0.576], ["Mo", 0.786, 7.07, 0.944], ["Mo", 3.941, 7.067, 0.95], ["Mo", 7.09, 7.062, 0.975], ["Mo", 2.362, 2.104, 1.334], ["Mo", 5.516, 2.103, 1.346], ["Mo", 8.664, 2.1, 1.358], ["Mo", 0.784, 10.129, 1.698], ["Mo", 3.936, 10.123, 1.705], ["Mo", 7.088, 10.119, 1.727], ["Mo", 2.367, 5.164, 2.084], ["Mo", 5.519, 5.154, 2.116], ["Mo", 8.666, 5.155, 2.131], ["Mo", 3.939, 0.192, 2.472], ["Mo", 0.781, 0.19, 2.488], ["Mo", 7.091, 0.193, 2.489], ["Mo", 8.67, 8.214, 2.864], ["Mo", 2.368, 8.216, 2.867], ["Mo", 5.524, 8.203, 2.886], ["Mo", 3.94, 3.254, 3.242], ["Mo", 7.092, 3.258, 3.258], ["Mo", 0.779, 3.246, 3.265], ["Mo", 2.354, 11.281, 3.608], ["Mo", 8.655, 11.28, 3.611], ["Mo", 5.514, 11.272, 3.626], ["Mo", 0.78, 6.312, 3.999], ["Mo", 3.956, 6.306, 4.015], ["Mo", 7.095, 6.299, 4.075], ["Mo", 2.343, 1.341, 4.378], ["Mo", 5.519, 1.339, 4.384], ["Mo", 8.66, 1.32, 4.43], ["Mo", 0.785, 9.375, 4.708], ["Mo", 3.922, 9.377, 4.75], ["Mo", 7.066, 9.352, 4.782], ["Mo", 2.374, 4.405, 5.062], ["Mo", 5.523, 4.418, 5.186], ["Mo", 8.653, 4.405, 5.218], ["Mo", 3.97, 12.426, 5.484], ["Mo", 0.774, 12.431, 5.535], ["Mo", 7.07, 12.437, 5.549], ["Mo", 2.402, 7.457, 5.891], ["Mo", 8.654, 7.467, 5.93], ["Mo", 5.559, 7.405, 5.995], ["Mo", 3.961, 2.439, 6.225], ["Mo", 7.072, 2.461, 6.24], ["Mo", 0.688, 2.458, 6.346], ["Mo", 8.606, 10.529, 6.56], ["Mo", 2.392, 10.599, 6.648], ["Mo", 5.41, 10.49, 6.663], ["Mo", 0.854, 5.652, 6.98], ["Mo", 3.963, 5.616, 7.113], ["Mo", 7.168, 5.527, 7.279], ["Mo", 2.462, 0.58, 7.409], ["Mo", 5.494, 0.65, 7.534], ["Mo", 0.871, 8.679, 7.628], ["Mo", 8.72, 0.465, 7.646], ["Mo", 3.946, 8.556, 7.74], ["Mo", 2.385, 3.607, 7.821], ["Mo", 7.011, 8.64, 7.894], ["Mo", 5.363, 3.594, 8.134], ["O", 2.744, 11.668, 8.425], ["Mo", 6.746, 11.574, 8.437], ["Mo", 7.815, 2.786, 8.729], ["Mo", 8.899, 7.225, 9.009], ["Mo", 8.992, 10.493, 9.125], ["Mo", 0.236, 4.753, 9.271], ["Mo", 0.883, 2.17, 9.392], ["Mo", 2.52, 7.167, 9.494], ["Mo", 2.198, 9.967, 9.596], ["Mo", 1.339, 12.595, 9.609], ["Mo", 3.652, 1.874, 9.789], ["Mo", 4.175, 12.243, 9.865], ["Mo", 3.125, 4.6, 9.947], ["Mo", 5.237, 6.853, 10.002], ["Mo", 4.841, 9.522, 10.002], ["Mo", 6.252, 1.453, 10.424], ["Mo", 5.762, 4.191, 10.526], ["Mo", 7.344, 9.136, 10.753], ["Mo", 6.814, 11.821, 10.872], ["Mo", 7.724, 6.356, 11.004], ["Mo", 8.322, 3.719, 11.166], ["Mo", 8.802, 1.065, 11.21], ["Mo", 0.498, 8.683, 11.382], ["Mo", 9.438, 11.408, 11.469], ["Mo", 0.974, 6.066, 11.549], ["Mo", 1.531, 3.36, 11.744], ["Mo", 2.084, 0.714, 11.832], ["Mo", 2.635, 11.019, 11.954], ["Mo", 3.133, 8.331, 11.978], ["Mo", 3.626, 5.719, 12.174], ["Mo", 4.162, 2.977, 12.332], ["Mo", 4.671, 0.343, 12.41], ["Mo", 5.205, 10.63, 12.55], ["Mo", 5.712, 7.973, 12.634], ["Mo", 6.229, 5.304, 12.866], ["Mo", 6.753, 2.6, 12.994], ["Mo", 7.29, 12.949, 13.147], ["Mo", 7.838, 10.219, 13.254], ["Mo", 8.351, 7.586, 13.332], ["Mo", 8.879, 4.896, 13.506], ["Mo", 9.408, 2.221, 13.632], ["Mo", 0.486, 12.547, 13.768], ["Mo", 1.028, 9.84, 13.856], ["Mo", 1.528, 7.197, 13.962], ["Mo", 2.054, 4.532, 14.112], ["Mo", 2.579, 1.853, 14.256], ["Mo", 3.113, 12.164, 14.36], ["Mo", 3.633, 9.484, 14.471], ["Mo", 4.148, 6.832, 14.598], ["Mo", 4.668, 4.154, 14.749], ["Mo", 5.187, 1.474, 14.887], ["Mo", 5.722, 11.787, 14.991], ["Mo", 6.248, 9.108, 15.109], ["Mo", 6.779, 6.443, 15.247], ["Mo", 7.3, 3.762, 15.404], ["Mo", 7.828, 1.09, 15.535], ["Mo", 8.358, 11.395, 15.646], ["Mo", 8.89, 8.722, 15.771], ["Mo", 9.408, 6.057, 15.894], ["Mo", 0.474, 3.386, 16.046], ["Mo", 1.007, 0.71, 16.17], ["Mo", 1.528, 11.02, 16.279], ["Mo", 2.06, 8.342, 16.4], ["Mo", 2.576, 5.673, 16.534]], "upper_crystal": {"fills_the_heights_above_A": 16.598, "vectors_A": [[9.4523, 0.0, 0.0], [0.0, 12.991, 0.0], [0.5251, -2.6746, 0.1274]], "atoms_A": [["Mo", 2.576, 5.673, 16.534]]}}, "run_times": ["relaxations of the guest in the boundary's holes, on the learned potential PET-MAD (257 atoms): 922 s on 32 vCPUs (AMD EPYC).", "r²SCAN relaxation of the boundary with its guest, in our DFT code (257 atoms): 19 s on one H200.", "r²SCAN single points of the grains' perfect crystals, in our DFT code, 2 runs (1 atoms): 8 to 14 s each on one H200.", "r²SCAN relaxation of the clean boundary, in our DFT code (255 atoms): 17 s on one H200.", "relaxations of the guest in the perfect crystal's holes, on the learned potential PET-MAD (145 atoms): 72 s on 32 vCPUs (AMD EPYC).", "r²SCAN relaxation of the guest in the perfect crystal, in our DFT code, 3 runs (144 to 145 atoms): 22 to 33 s each on one H200.", "r²SCAN single point of the perfect supercell, in our DFT code, 2 runs (144 atoms): 8 to 79 s each on one H200.", "r²SCAN single point of the guest in the perfect crystal, in our DFT code (145 atoms): 90 s on one H200.", "PBEsol relaxation of the bulk, in our DFT code (1 atoms): 7 s on 16 vCPUs (AMD EPYC).", "PBEsol single point of the guest in the perfect crystal, in our DFT code (145 atoms): 57 s on one H200.", "PBEsol single point of the perfect supercell, in our DFT code (144 atoms): 38 s on one H200.", "RPBE relaxation of the bulk, in our DFT code (1 atoms): 9 s on 16 vCPUs (AMD EPYC).", "RPBE single point of the guest in the perfect crystal, in our DFT code (145 atoms): 58 s on one H200.", "RPBE single point of the perfect supercell, in our DFT code (144 atoms): 38 s on one H200.", "r²SCAN single point of the bicrystal with its guests, in our DFT code (257 atoms): 188 s on one H200.", "PBEsol single point of the bicrystal with its guests, in our DFT code (257 atoms): 75 s on one H200.", "PBEsol single points of the grains' perfect crystals, in our DFT code (1 atoms): 10 s on one H200.", "RPBE single point of the bicrystal with its guests, in our DFT code (257 atoms): 80 s on one H200.", "RPBE single points of the grains' perfect crystals, in our DFT code (1 atoms): 11 s on one H200.", "r²SCAN single point of the bicrystal, in our DFT code (255 atoms): 132 s on one H200.", "PBEsol single point of the bicrystal, in our DFT code (255 atoms): 97 s on one H200.", "RPBE single point of the bicrystal, in our DFT code (255 atoms): 71 s on one H200.", "r²SCAN transmission in our DFT code (364 atoms): 655 s on one H100.", "PBEsol transmission in our DFT code, 2 runs (363 to 364 atoms): 322 s each on one H200.", "LAK transmission in our DFT code, 2 runs (363 to 364 atoms): 335 to 389 s each on one H200.", "r²SCAN transmission in our DFT code (363 atoms): 380 s on one H200.", "r²SCAN relaxation of the boundary with its guests taken out again, in our DFT code (255 atoms): 17 s on one H200."]}